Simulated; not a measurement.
{"formula": "Fr2KLaF6", "space_group": "Fm-3m", "property": "band gap", "method": {"name": "HSE06, without phonons or spin–orbit coupling, but for the values that name the coupling", "program": "dft"}, "notes": ["The change that spin–orbit coupling makes to the gap is from HSE06 made self-consistent with it.", "The remaining notes are on the crystal's structure and ground state.", "Nearly all the compounds of Fr from which the hull is built are copies of like elements' compounds, so a missing competing phase is likelier than usual."], "values": {"band_gap_eV": 7.79, "gap_type": "indirect, but nearly direct", "valence_top_at": "X", "conduction_bottom_at": "Γ", "least_direct_gap_eV": 7.82, "least_direct_gap_at": "Γ", "band_gap_with_spin_orbit_eV": 7.68, "gap_type_with_spin_orbit": "direct, or nearly so", "least_direct_gap_with_spin_orbit_eV": 7.68}, "structure": {"cell": {"a": 9.76}, "sites": [["Fr", "8c", 0.25, 0.25, 0.25], ["K", "4a", 0, 0, 0], ["La", "4b", 0.5, 0.5, 0.5], ["F", "24e", 0.2627, 0, 0]], "relaxed_in": "r²SCAN", "starting_structure": "a guess, made by putting other elements into another crystal's structure, with its cell estimated from like compounds, by learned potentials and a fit to DFT's volumes"}, "ground_state": {"method": "r²SCAN", "program": "dft", "energy_above_hull_meV_per_atom": 15, "band_gap_eV": 6.63, "band_gap_with_spin_orbit_eV": 6.57, "magnetic_order": "none"}, "notes_on_the_results": {"on_the_method": {"known_error": "In our tests on 19 halides to which it gave over 6 eV, HSE06 was 2 eV narrower than the measured gap on average."}}, "run_times": {"this_property": ["HSE06 single point with band energies, 2 runs (10 atoms, 3×3×3 k-mesh): 4 s (bands at 1 k-point) and 5 s (bands at 3 k-points) on 16 vCPUs (AMD EPYC).", "HSE06 single point (10 atoms, 16 k-points): 7 s on 16 vCPUs (Intel Xeon).", "HSE06+SOC single point (10 atoms, 16 k-points): 1.7 min on 32 vCPUs (Intel Xeon).", "Together these used 58 vCPU-minutes."]}}